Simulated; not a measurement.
{"formula": "Mg8NiAu2", "space_group": "C2/m", "property": "optical response and colour of a metal", "method": {"name": "r²SCAN", "program": "dft", "known_error": "In our tests on 21 metals, its reflectance near 633 nm missed the measured one by 4 percentage points in the median, but by 19 to 28 in copper, TiN and AuAl₂, and in an earlier test by 38 in VN."}, "notes": ["The spectrum is that of independent particles, without local fields or spin–orbit coupling. The free electrons' damping isn't calculated, but taken as 0.1 eV. The transitions between bands are smeared by 0.1 eV, and their lifetimes, which would smooth peaks and dips, are left out.", "A reflectance is a flat surface's at normal incidence, and the colour is that of its mirror reflection in daylight. They and ε are means over polarisations. The film is free-standing and has that mean ε, and the sunlight is AM1.5G. The sphere is far smaller than the wavelength, and a value for a range is a mean over photon energy.", "The lowest plasmon is taken as the first energy at which ε₁ rises through zero with an ε₂ under 2, or under 5 if that zero is sharp. The strongest peak of energy loss can lie far higher. Over 8 eV ε₁ often grazes zero, so the plasmon can be many eV wide, and another zero could have counted. Its energy hasn't been tested against measurement."], "structure": {"cell": {"a": 15.228, "b": 4.582, "c": 6.438, "beta": 112.48}, "sites": [["Mg", "4i", 0.1008, 0, 0.4288], ["Mg", "4i", 0.1591, 0, 0.9337], ["Mg", "4i", 0.3096, 0, 0.7342], ["Mg", "4i", 0.4797, 0, 0.2137], ["Ni", "2a", 0, 0, 0], ["Au", "4i", 0.3205, 0, 0.3192]], "relaxed_in": "r²SCAN", "starting_structure": "a calculated one from the Alexandria database"}, "values": {"unscreened_plasma_energy_of_free_electrons_eV": 5.96, "least_unscreened_plasma_energy_over_polarisations_eV": 5.18, "polarisation_of_plasmon_and_onset": "in the direction in which the crystal conducts best", "lowest_plasmon_eV": 10.48, "interband_onset_eV": null, "reflectance_percent": {"450 nm": 72, "550 nm": 77, "633 nm": 74, "650 nm": 73}, "permittivity_at_633_nm": {"ε1": -19, "ε2": 23}, "interband_ε2": {"0.5 eV": 92, "0.75 eV": 44, "1 eV": 32, "1.25 eV": 20, "1.5 eV": 23, "2 eV": 21, "3 eV": 7.6, "5 eV": 2.4}, "plasmonic_quality_−ε1/ε2_at_633_nm": 0.82, "colour_CIELAB": {"L*": 90, "a*": -3, "b*": 2, "C*": 4}, "sunlight_absorbed_by_an_opaque_piece_percent": 24, "daylight_through_a_10_nm_film_percent": 21, "width_of_hyperbolic_range_eV": 0.0, "absorption_of_a_small_sphere_in_water_um2_per_um3": {"400 to 700 nm": 14, "700 to 1350 nm": 3.8}, "mean_interband_ε2_from_800_to_2500_nm": 36}, "ground_state": {"method": "r²SCAN", "program": "dft", "energy_above_hull_meV_per_atom": 54, "magnetic_order": "none"}, "notes_on_the_results": {"notes": ["The free electrons' plasma energy is 5.96 eV (6.3 at 9° from c, 6.3 along b and 5.2 nearly perpendicular to the bc plane). The plasmon is given for light polarised in the direction in which the crystal conducts best. With the transitions between bands, the lowest plasmon lies at 10.48 eV, where that polarisation's ε₁ rises through zero and ε₂, with the free electrons' part, is 0.88.", "Up to 8 eV, the mean ε₂ of the transitions between bands has a local peak of 26 at 1.7 eV. For light polarised in the direction in which the crystal conducts best, the ε₂ of the transitions between bands is already over 1 at 0.3 eV, the lowest energy that is looked at, so no onset is given. A clear window, in which it stays under 1 just above the plasmon, is looked for only where the plasmon lies under 5 eV.", "At 633 nm, depending on the polarisation, the reflectance runs from 70 to 77%, a contrast of 7 points.", "The absorption of a small sphere of it in water has no strong, clear peak between 0.5 and 5 eV, but rises to 216 μm² per μm³ by 5 eV. The sphere's plasmon needs ε₁ near −3.5 and a small ε₂."]}, "run_times": {"this_property": ["r²SCAN single point with independent-particle optics (11 atoms, 320 k-points, 80-point k-mesh for the optics, 136 bands, k·p interpolation between the k-points): 61 s on 16 vCPUs (Intel Xeon)."]}}